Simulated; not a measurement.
{"formula": "Y7Mg", "space_group": "Fm-3m", "property": "orbital make-up of the electronic states", "method": {"name": "r²SCAN, with Löwdin's projections of the states", "program": "our DFT code", "known_error": "In our tests on 61 crystals, our DFT code and VASP agreed within 0.05 eV on a centre and 1 point on a share nine times in ten, but another choice of orbitals often changes a share by 10 to 60% of itself, and typically moves a centre by 0.1 eV, or by 0.3 for an early metal's d and 0.7 for a metal's p."}, "notes": ["Our DFT code projects the states on free atoms' orbitals, made orthogonal by Löwdin's method, and our own script averages over energy, so counts and shares are approximate.", "A shell's centre is the mean energy of the middle 80% of its filled states, over all its element's atoms, and its marks are the means around their 10% and 90% points. Its count includes its share of the bonds, so a formally empty shell has one too.", "Energies are from the Fermi level, and states are counted down to −17 eV. A shell may have gaps between its marks, so its centre is a mean and needn't be a level. Weight in a distant band can pull a mark far out, and the centre too.", "Densities of states are of both spins, and are converged to about 5%, except beside narrow peaks and in dips. Those at the Fermi level are averaged over about 0.1 eV, so beside a steep edge they take in its tail.", "The rest of the states lies in shells that aren't named, such as most elements' outer s, or in no orbital, as between the atoms. Most metals' empty p shells aren't projected on, so their neighbours' counts and shares take in part of that weight.", "The d shell of Y is wide enough to take in part of the neighbours' states, so its weight in the filled states and at the Fermi level can be too high."], "structure": {"cell": {"a": 10.085}, "sites": [["Y", "4a", 0, 0, 0], ["Y", "24d", 0, 0.25, 0.25], ["Mg", "4b", 0.5, 0.5, 0.5]], "relaxed_in": "r²SCAN", "starting_structure": "a calculated one from the Alexandria database"}, "values": {"filled_shells": {"Y 4d": {"electrons_per_atom": 2.1, "centre_eV": -0.86, "lower_mark_eV": -2.1, "upper_mark_eV": -0.1}}, "states_at_the_fermi_level_per_eV_per_atom": 1.4, "mean_states_per_eV_per_atom_in_ranges_from_the_fermi_level": {"−1.5 to 0 eV": 1.13, "−0.3 to 0 eV": 1.59, "0 to 0.3 eV": 1.11, "0 to 1.5 eV": 1.45}, "shares_at_the_fermi_level_percent": {"Y 4d": 80, "the rest": 20}, "states_at_the_fermi_level_per_eV_per_atom_of_its_element": {"Y 4d": 1.28}}, "ground_state": {"method": "r²SCAN", "program": "our DFT code", "energy_above_hull_meV_per_atom": 102, "magnetic_order": "none"}, "notes_on_the_results": {"notes": ["Within 1.5 eV of the Fermi level the density of states, per eV and atom and averaged over about 0.1 eV, is highest (2.19) at +0.40 eV. Within 1.5 eV of the Fermi level it is lowest (0.78) at −0.75 eV."]}, "run_times": {"this_property": ["Our DFT code, r²SCAN single point with density of states (8 atoms, 6×6×6 k-mesh, 11×11×11 k-mesh for the density of states): 21 s on 4 vCPUs (AMD EPYC)."]}}